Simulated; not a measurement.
{"formula": "Y3GaSn2", "space_group": "Pnma", "property": "magnetic ground state among collinear orders", "method": {"name": "r²SCAN", "program": "dft", "known_error": "On metals with no moment on V to Ni or in an f shell in our tests, it told rightly whether a magnet has a net moment or is an antiferromagnet in 4 of 7, gave moments to 7 of 18 that have no magnetic order, and made weak magnets' moments several times too large. Its competing phases and elements may have used any of our builds. Put on one zero, their energies agreed within 0.13 meV per atom in nine of ten, but about one magnetic run in fifty ended in another state."}, "notes": ["The moments are spins alone, and a site's is that within a sphere whose radius is about 0.4 of its atom's shortest bond.", "A label such as Y1 counts that element's sites, in the structure's order.", "The polarisation is averaged over about 0.1 eV.", "The values leave out spin–orbit coupling.", "This is the lowest state found from nine collinear starts."], "caution": "Some of these results are doubtful; see the notes after them.", "structure": {"cell": {"a": 12.182, "b": 4.37, "c": 11.952}, "sites": [["Y", "4c", 0.0535, 0.25, 0.1222], ["Y", "4c", 0.2196, 0.25, 0.7929], ["Y", "4c", 0.3782, 0.25, 0.055], ["Ga", "4c", 0.1316, 0.25, 0.3666], ["Sn", "4c", 0.3127, 0.25, 0.5016], ["Sn", "4c", 0.4922, 0.25, 0.8089]], "relaxed_in": "r²SCAN", "starting_structure": "a calculated one from the Alexandria database"}, "values": {"magnetic_order": "ferromagnetic", "kind_of_order_is_decided_in_this_method": false, "net_moment_μB_per_formula_unit": 0.35, "magnetisation_T": 0.026, "site_moments_μB": {"Y1": 0.07, "Y2": 0.05, "Y3": 0.03}, "spin_polarisation_at_fermi_level_percent": 9}, "ground_state": {"method": "r²SCAN", "program": "dft", "energy_above_hull_meV_per_atom": 90}, "notes_on_the_results": {"notes": ["Its moments are too faint for the states to be ranked, so the kind of order isn't decided.", "DFT often gives a metal weak moments that the real one lacks, so this one's may not be real.", "Its states at the Fermi level have no value with spin–orbit coupling, since the ground state and the further runs with it and without it don't all have the same net moment, which may or may not be the coupling's doing."]}}